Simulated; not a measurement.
{"formula": "C10H8FNO4", "space_group": "P-1", "property": "spin–orbit splittings at the band edges", "method": {"name": "r²SCAN with spin–orbit coupling", "program": "dft", "known_error": "In our tests on 11 semiconductors with no atom heavier than tellurium, r²SCAN's split-off energies were typically 5% under the measured ones (in Carrier and Wei, arXiv:cond-mat/0403409), while its gaps are usually too narrow, and its spin splittings have had only one test against measurement (Sakano et al., arXiv:1205.3005)."}, "notes": ["The bands, and so the gap, were made self-consistent with spin–orbit coupling, with no atom moved.", "The crystal has an inversion, which with time reversal keeps every level twofold, so no band's spins are split.", "Coordinates of k are in the reciprocal axes of the conventional cell."], "caution": "The crystal's structure or ground state is in some doubt; see the notes after the results.", "values": {"r²SCAN_gap_without_the_coupling_eV": 1.67, "r²SCAN_gap_with_the_coupling_eV": 1.67, "valence_top_at": "zone-boundary point k = (0.5, 0, 0.5)", "conduction_bottom_at": "zone-boundary point k = (0.5, 0, 0)", "valence_spin_splitting_meV": 0, "valence_spin_splitting_coefficient_α_eV_Å": 0, "conduction_spin_splitting_meV": 0, "conduction_spin_splitting_coefficient_α_eV_Å": 0}, "structure": {"cell": {"a": 6.666, "b": 8.086, "c": 9.092, "alpha": 84.48, "beta": 84.21, "gamma": 67.11}, "sites": [["C", "2i", 0.0268, 0.1868, 0.069], ["C", "2i", 0.0345, 0.5899, 0.1895], ["C", "2i", 0.0414, 0.0676, 0.199], ["C", "2i", 0.1721, 0.3248, 0.8647], ["C", "2i", 0.1765, 0.7265, 0.9916], ["C", "2i", 0.2056, 0.4633, 0.645], ["C", "2i", 0.1993, 0.0084, 0.296], ["C", "2i", 0.2082, 0.2142, 0.991], ["C", "2i", 0.2156, 0.6131, 0.119], ["C", "2i", 0.3788, 0.0692, 0.3111], ["H", "2i", 0.089, 0.9817, 0.7782], ["H", "2i", 0.2374, 0.5843, 0.6129], ["H", "2i", 0.2519, 0.3701, 0.5566], ["H", "2i", 0.3707, 0.147, 0.0282], ["H", "2i", 0.377, 0.5521, 0.1597], ["H", "2i", 0.3499, 0.1966, 0.2485], ["H", "2i", 0.3845, 0.0894, 0.427], ["H", "2i", 0.4609, 0.0286, 0.7247], ["O", "2i", 0.0274, 0.8262, 0.4183], ["O", "2i", 0.0242, 0.4877, 0.3136], ["O", "2i", 0.3189, 0.3733, 0.7742], ["O", "2i", 0.3374, 0.8044, 0.4898], ["N", "2i", 0.1851, 0.8722, 0.4076], ["F", "2i", 0.3491, 0.7554, 0.921]], "relaxed_in": "r²SCAN+rVV10", "starting_structure": "a measured one from the Crystallography Open Database"}, "ground_state": {"method": "r²SCAN+rVV10", "program": "dft", "energy_above_hull_meV_per_atom": 433, "magnetic_order": "none"}, "notes_on_the_results": {"notes": ["Without the coupling, neither edge is a threefold level that lies clear of the other bands, so no split-off energy is given.", "The remaining notes are on the crystal's structure and ground state.", "Its volume ends 8% smaller than in the measured structure from which it began. The calculation leaves out thermal and zero-point expansion.", "In our tests on crystals of molecules, so narrow a gap in r²SCAN+rVV10 was typically 25 to 40% narrower than HSE06's, which may itself be too narrow."]}, "run_times": {"this_property": ["r²SCAN single point, 2 runs (48 atoms): 11 s (24 k-points) and 17 s (90 k-points) on 16 vCPUs (Intel Xeon).", "r²SCAN single point with band energies, 2 runs (48 atoms, 24 k-points): 13 s (bands at 117 k-points) and 38 s (bands at 59 k-points) on 16 vCPUs.", "r²SCAN+SOC single point with band energies (48 atoms, 24 k-points, with a search for the band edges over many further k-points): 13 s on 16 vCPUs (AMD EPYC).", "Together these used 25 vCPU-minutes."]}}